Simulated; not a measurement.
{"material": "amorphous SiO₂/largely crystalline HfO₂ with an oxide layer of Li, at 3.6×10¹⁴ cations/cm²", "family": "thinner and thicker dipole layers between amorphous silica and largely crystalline hafnia", "design": {"dopant": "Li", "codopant": null, "share": 50, "cations": 4}, "added_cations_1e14_per_cm2": {"Li": 3.63}, "method": "Learned potentials made this structure. NEP89 quenched the two films, and PET-MAD relaxed them, and then, with every mass set to 25 u, melted the middle of the stack at 5000 K, held it at 3200 K for 4.5 ps, cooled it to 1400 K in 9 ps and then to 100 K, and relaxed it. r²SCAN at 500 eV (PAW, Γ point, dipole correction) then relaxed it for up to 12 steps, towards 0.12 eV/Å. Atoms tagged 0 stayed where the potentials put them, and those tagged 2 moved as one body. The undoped stacks' and crystalline oxides' values were calculated beforehand in the DFT code, with the same PAW files. A threshold shift is the vacuum step of a blank, which is the same stack with a layer of HfO₂, less this stack's. The blank's layer has as many cations as this one. What HSE06 adds to the blank is taken from a blank with eight. No cell was tested for whether bonds still join the silica to the hafnia.", "check_against_measurements": "At this dose the method failed its check. With La, Al and Y, mean shifts from the blank were 0.165 V off, where predicting no shift gives 0.166, though the three came out in the measured order. From the stack with no layer, which wasn't the check's zero, they were 0.05 V off. The measured values were interpolated or scaled from other doses, and the other elements and quantities are unchecked at this one. No measured shift was compared for Li.", "limits": "There is no silicon channel, gate metal or fixed charge, and the layer was put at the interface by hand. The potentials have no explicit long-range electrostatics. PET-MAD's energies favour large dipoles more than r²SCAN's do, so it probably exaggerates differences between layers. The slab's free faces can set its gap. The melt's height is fixed by an assumed volume for each oxide, which the added thickness mostly repeats.", "note": "This is one small glass. Its step scatters from glass to glass by 0.6 to 1.2 V, depending on the layer, so only the mean of many is a prediction. A state's shares are as the DFT code divides it among the atoms, and another division would give other shares.", "zero_of_the_shifts": "The blank only adds HfO₂ to HfO₂, which should shift nothing, yet its vacuum step lies 0.21 ± 0.05 V from that of the stack with no layer, for an unknown cause. So the zero of these shifts is unsure by about that much, and those from the blank were mostly more negative than the measured ones.", "threshold_shift_of_all_cells_V": {"mean": -0.721, "standard_error": 0.085, "cells": 127, "mean_from_the_stack_with_no_layer": -0.509}, "r2SCAN": {"vacuum_step_hafnia_less_silica_eV": -1.078, "slab_gap_eV": 3.123, "highest_filled_state_shares": {"O": 0.93, "Si": 0.05, "Hf": 0.0, "Li": 0.02}, "lowest_empty_state_shares": {"O": 0.39, "Si": 0.0, "Hf": 0.61, "Li": 0.0}, "threshold_shift_V": -0.11, "largest_force_left_eV_per_angstrom": 0.074, "dopants": {"Li": {"effective_coordination_number": 2.64, "oxygen_bond_angstrom": 1.952, "share_of_its_oxygens_on_Si": 0.82, "share_of_its_oxygens_on_Hf": 0.55}}, "Si_O_Si_bridges": 40, "oxygens_on_one_Si": 16, "O_O_bonds": 0}, "structure_from_the_learned_potentials": {"cell_angstrom": [10.5, 10.5, 27.0], "elements": "O O O O O O Si O O O O O Si Si O O Si O O Si O O Si Si O O O Si O Si Si O O O O O Si O O O Si O O Si Si Si O Si Si Si Si Si O O Si Si O O O O O Si O O Si O O O O O O O Hf O Hf Hf O Hf Hf Hf O Hf O O O O O O O Hf Hf O Hf Hf O O O O Hf O O O Hf O O O O Hf O O O O O Hf O O O Hf Hf Hf O Hf O O O Hf Hf O O O O O O O O O O Hf Hf O O O Hf O Li O O Li Li Li", "tags": "110111010000111101000011111101010110011010100010111110011111100110000001211121212222122121212111212211212112111221112111122221221122122221211122111111", "positions_angstrom": [[3.037, 4.6, 14.696], [4.895, 8.779, 12.63], [5.738, 10.232, 6.246], [0.133, 4.67, 10.217], [1.761, 1.879, 18.294], [4.976, 2.513, 9.51], [6.43, 6.566, 7.474], [10.467, 6.809, 12.023], [1.25, 0.537, 7.359], [0.655, 1.933, 5.238], [3.642, 8.702, 6.684], [6.142, 5.999, 8.996], [5.918, 2.527, 13.051], [5.169, 6.886, 9.98], [10.06, 1.39, 9.067], [7.455, 8.026, 13.211], [0.728, 7.141, 7.875], [2.336, 1.86, 9.417], [9.621, 7.134, 5.328], [8.644, 1.46, 8.213], [10.139, 5.967, 7.632], [3.02, 0.403, 5.566], [2.342, 3.327, 15.311], [0.929, 2.61, 12.834], [6.961, 10.106, 11.778], [7.664, 2.337, 9.157], [9.536, 9.586, 12.231], [1.525, 7.369, 12.403], [0.461, 9.756, 5.133], [5.493, 9.549, 11.306], [0.999, 1.764, 8.395], [3.54, 7.181, 16.18], [2.16, 6.698, 7.222], [0.693, 7.268, 9.478], [7.064, 4.259, 10.654], [4.944, 6.432, 6.759], [1.363, 0.512, 5.742], [6.289, 1.97, 11.581], [8.21, 10.453, 14.217], [7.773, 0.113, 7.987], [3.979, 1.231, 9.482], [8.379, 9.39, 5.816], [9.049, 2.706, 15.614], [7.14, 9.61, 6.873], [4.124, 10.233, 6.623], [3.674, 7.267, 7.394], [5.24, 6.501, 14.098], [10.28, 2.947, 6.223], [0.596, 6.106, 10.615], [8.036, 9.578, 12.862], [0.526, 10.093, 12.651], [6.488, 2.869, 10.235], [7.3, 3.058, 13.721], [0.056, 8.493, 7.279], [9.87, 8.713, 5.826], [5.828, 7.982, 13.731], [0.849, 1.115, 12.136], [4.704, 6.087, 11.28], [4.843, 3.726, 12.92], [0.753, 10.055, 14.261], [9.907, 3.147, 13.076], [9.252, 5.818, 6.276], [8.962, 2.128, 6.761], [5.86, 8.331, 10.307], [8.755, 3.494, 14.206], [9.746, 4.379, 5.632], [3.961, 7.389, 8.99], [6.796, 8.162, 7.537], [7.65, 5.815, 6.681], [4.055, 0.388, 8.117], [0.745, 3.134, 7.539], [4.421, 0.142, 10.659], [5.239, 6.779, 20.337], [2.307, 6.826, 13.656], [5.279, 0.236, 15.626], [8.586, 5.707, 16.485], [5.238, 2.895, 21.81], [6.946, 8.352, 17.746], [3.488, 4.191, 21.44], [1.741, 0.348, 15.75], [1.739, 2.895, 21.812], [6.99, 9.442, 21.438], [10.489, 0.412, 20.052], [6.988, 2.941, 19.856], [8.683, 9.384, 17.127], [5.241, 8.147, 21.808], [5.238, 0.087, 21.862], [8.983, 4.227, 17.799], [3.487, 2.94, 19.855], [3.632, 5.254, 12.771], [3.489, 9.441, 21.438], [0.086, 1.055, 16.564], [6.986, 4.191, 21.44], [10.446, 2.783, 17.671], [3.488, 9.946, 15.972], [8.804, 5.093, 14.517], [3.489, 0.413, 20.048], [6.858, 1.3, 16.397], [8.737, 6.777, 20.338], [10.492, 8.191, 19.852], [3.273, 2.081, 15.953], [8.721, 1.668, 18.183], [10.489, 9.439, 21.439], [5.37, 9.569, 17.58], [3.49, 5.664, 20.051], [10.32, 6.756, 16.197], [5.252, 2.073, 18.201], [1.738, 6.777, 20.336], [6.695, 4.489, 16.568], [2.145, 6.282, 11.256], [4.067, 4.632, 17.27], [8.739, 8.146, 21.809], [8.738, 0.088, 21.867], [7.121, 2.909, 17.688], [5.314, 1.319, 13.971], [1.766, 7.13, 18.27], [10.49, 2.939, 19.858], [8.698, 0.58, 16.02], [0.037, 8.02, 17.687], [3.497, 2.927, 17.846], [1.504, 2.276, 14.356], [5.24, 1.528, 20.337], [3.49, 8.19, 19.853], [1.738, 5.337, 21.863], [5.238, 5.337, 21.865], [5.146, 5.971, 16.282], [1.739, 1.527, 20.34], [8.74, 2.896, 21.813], [5.906, 9.022, 14.975], [1.385, 3.778, 16.549], [8.735, 5.337, 21.866], [6.987, 5.663, 20.05], [1.456, 9.382, 17.156], [6.992, 8.192, 19.852], [1.738, 8.145, 21.807], [6.991, 0.415, 20.05], [1.74, 0.086, 21.865], [3.414, 8.454, 17.594], [10.488, 4.191, 21.442], [7.025, 7.005, 16.236], [5.266, 7.015, 18.147], [8.695, 7.007, 18.246], [8.741, 1.528, 20.341], [10.486, 5.663, 20.052], [1.77, 3.644, 10.36], [1.551, 8.955, 12.073], [1.981, 3.649, 12.202], [8.815, 6.485, 13.14], [8.781, 4.199, 10.063], [1.921, 6.325, 15.469]]}, "structure_after_r2SCAN": {"cell_angstrom": [10.5, 10.5, 27.0], "elements": "O O O O O O Si O O O O O Si Si O O Si O O Si O O Si Si O O O Si O Si Si O O O O O Si O O O Si O O Si Si Si O Si Si Si Si Si O O Si Si O O O O O Si O O Si O O O O O O O Hf O Hf Hf O Hf Hf Hf O Hf O O O O O O O Hf Hf O Hf Hf O O O O Hf O O O Hf O O O O Hf O O O O O Hf O O O Hf Hf Hf O Hf O O O Hf Hf O O O O O O O O O O Hf Hf O O O Hf O Li O O Li Li Li", "tags": "110111010000111101000011111101010110011010100010111110011111100110000001211121212222122121212111212211212112111221112111122221221122122221211122111111", "positions_angstrom": [[3.071, 4.863, 14.778], [4.86, 8.878, 12.61], [5.738, 10.232, 6.246], [0.198, 4.796, 10.296], [1.719, 2.28, 18.404], [4.999, 2.542, 9.486], [6.43, 6.566, 7.474], [10.445, 6.996, 12.036], [1.25, 0.537, 7.359], [0.655, 1.933, 5.238], [3.642, 8.702, 6.684], [6.142, 5.999, 8.996], [5.903, 2.774, 13.082], [5.196, 6.941, 9.976], [10.064, 1.389, 9.065], [7.407, 8.25, 13.351], [0.728, 7.141, 7.875], [2.343, 1.885, 9.404], [9.621, 7.134, 5.328], [8.644, 1.46, 8.213], [10.139, 5.967, 7.632], [3.02, 0.403, 5.566], [2.315, 3.627, 15.389], [0.898, 2.869, 12.926], [6.927, 10.23, 11.815], [7.666, 2.314, 9.178], [9.48, 9.809, 12.397], [1.473, 7.594, 12.475], [0.461, 9.756, 5.133], [5.495, 9.619, 11.295], [0.999, 1.764, 8.395], [3.499, 7.531, 16.282], [2.16, 6.698, 7.222], [0.709, 7.334, 9.468], [7.101, 4.313, 10.601], [4.944, 6.432, 6.759], [1.363, 0.512, 5.742], [6.243, 2.129, 11.639], [8.083, 10.713, 14.323], [7.773, 0.113, 7.987], [3.992, 1.269, 9.46], [8.379, 9.39, 5.816], [8.973, 3.017, 15.69], [7.14, 9.61, 6.873], [4.124, 10.233, 6.623], [3.674, 7.267, 7.394], [5.183, 6.731, 14.201], [10.28, 2.947, 6.223], [0.634, 6.251, 10.676], [7.965, 9.802, 12.981], [0.468, 10.342, 12.788], [6.504, 2.92, 10.229], [7.29, 3.342, 13.722], [0.056, 8.493, 7.279], [9.87, 8.713, 5.826], [5.763, 8.204, 13.801], [0.766, 1.366, 12.248], [4.727, 6.203, 11.307], [4.829, 3.967, 12.944], [0.693, 10.352, 14.397], [9.903, 3.463, 13.186], [9.252, 5.818, 6.276], [8.962, 2.128, 6.761], [5.881, 8.4, 10.295], [8.712, 3.804, 14.28], [9.746, 4.379, 5.632], [3.961, 7.389, 8.99], [6.796, 8.162, 7.537], [7.65, 5.815, 6.681], [4.055, 0.388, 8.117], [0.745, 3.134, 7.539], [4.43, 0.199, 10.643], [5.204, 7.203, 20.451], [2.225, 7.06, 13.749], [5.248, 0.528, 15.698], [8.544, 6.07, 16.564], [5.203, 3.319, 21.924], [6.925, 8.698, 17.859], [3.454, 4.615, 21.554], [1.696, 0.689, 15.864], [1.704, 3.319, 21.927], [6.955, 9.866, 21.552], [10.454, 0.836, 20.166], [6.954, 3.365, 19.97], [8.639, 9.738, 17.225], [5.206, 8.571, 21.922], [5.204, 0.511, 21.976], [8.953, 4.588, 17.854], [3.452, 3.364, 19.969], [3.635, 5.497, 12.843], [3.454, 9.865, 21.552], [0.04, 1.403, 16.662], [6.952, 4.615, 21.554], [10.413, 3.143, 17.76], [3.443, 10.291, 16.086], [8.746, 5.403, 14.603], [3.454, 0.837, 20.162], [6.82, 1.622, 16.493], [8.702, 7.201, 20.452], [10.457, 8.615, 19.966], [3.232, 2.406, 16.082], [8.689, 2.047, 18.289], [10.454, 9.863, 21.553], [5.368, 9.917, 17.636], [3.455, 6.088, 20.165], [10.267, 7.132, 16.293], [5.226, 2.436, 18.317], [1.704, 7.201, 20.45], [6.649, 4.84, 16.674], [2.156, 6.536, 11.34], [4.014, 4.996, 17.402], [8.704, 8.57, 21.923], [8.704, 0.512, 21.981], [7.087, 3.251, 17.775], [5.288, 1.616, 14.056], [1.725, 7.502, 18.379], [10.455, 3.363, 19.972], [8.652, 0.914, 16.096], [-0.003, 8.381, 17.794], [3.479, 3.282, 17.959], [1.496, 2.55, 14.441], [5.205, 1.952, 20.451], [3.455, 8.614, 19.967], [1.704, 5.761, 21.977], [5.204, 5.761, 21.979], [5.104, 6.316, 16.406], [1.704, 1.951, 20.454], [8.705, 3.32, 21.927], [5.748, 9.298, 14.988], [1.312, 4.118, 16.572], [8.7, 5.761, 21.98], [6.952, 6.087, 20.164], [1.413, 9.752, 17.291], [6.958, 8.616, 19.966], [1.704, 8.569, 21.921], [6.956, 0.839, 20.164], [1.705, 0.51, 21.979], [3.371, 8.809, 17.688], [10.453, 4.615, 21.556], [6.976, 7.368, 16.334], [5.227, 7.384, 18.261], [8.656, 7.37, 18.352], [8.706, 1.952, 20.455], [10.452, 6.087, 20.166], [1.78, 3.703, 10.409], [1.473, 9.195, 12.194], [1.974, 3.861, 12.263], [8.772, 6.729, 13.17], [8.85, 4.256, 10.15], [1.898, 6.634, 15.574]]}, "run_times": ["melt and quench of 2 cells with the learned potential PET-MAD, 64 runs (150 atoms): 2,123 to 4,184 s each on 4 vCPUs (AMD EPYC, Intel Xeon).", "r²SCAN relaxation, 127 runs (150 atoms): 63 to 584 s each on 16 vCPUs (AMD EPYC, Intel Xeon).", "HSE06 single point, 4 runs (150 atoms): 293 to 664 s each on 16 vCPUs (AMD EPYC)."]}